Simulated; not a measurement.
{"formula": "LaGa3(BO3)4", "space_group": "R32", "property": "Seebeck coefficient against doping and temperature", "of": {"carriers": "holes"}, "method": {"name": "Boltzmann equation at a constant relaxation time, on r²SCAN's bands with spin–orbit coupling", "program": "The DFT code and BoltzTraP2 26.3.1", "known_error": "In our only tests with gaps over 1 eV in r²SCAN, on three oxides and TiCoSb, whose gaps reach 2.2 eV, it fell short of all 14 measured coefficients, typically by a third."}, "notes": ["BoltzTraP2 interpolated the bands from 86 k-points that symmetry leaves distinct, and misses further points near the edges by about 1 meV.", "Each mass is that of one parabolic band with as many holes and the same conductivity or Seebeck coefficient.", "The values without an axis are for grains of all orientations side by side.", "While one sign of carrier conducts, the coefficient depends on how the relaxation time changes with energy, and not on its length. The second set of values has scattering in proportion to the density of states, which in doped crystals missed measurements by more, nearly always falling short, and sometimes had the wrong sign.", "Doping only moves the Fermi level in the static crystal's bands, which is crude at 10²¹ per cm³. Phonon drag and polarons are left out, and whether the crystal can be so doped or so heated isn't calculated.", "The remaining notes are on the crystal's structure and ground state.", "The gap in r²SCAN is typically 20 to 30% too narrow, by our tests."], "caution": "Some of these results are doubtful; see the notes after them.", "values": {"net_doping_per_cm3": [1e+18, 1e+19, 1e+20, 1e+21], "seebeck_coefficient_microvolt_per_K": {"300 K": [748, 550, 353, 164], "600 K": [792, 593, 395, 192], "900 K": [805, 607, 408, 205]}, "seebeck_coefficient_with_scattering_by_density_of_states_microvolt_per_K": {"300 K": [681, 483, 290, 132], "600 K": [770, 572, 374, 180], "900 K": [796, 598, 400, 200]}, "seebeck_coefficient_by_axis_microvolt_per_K": {"a": {"300 K": [747, 549, 352, 163], "600 K": [792, 594, 395, 193], "900 K": [805, 606, 408, 204]}, "c": {"300 K": [756, 558, 360, 164], "600 K": [790, 591, 392, 189], "900 K": [809, 610, 412, 210]}}, "conductivity_over_relaxation_time_1e18_per_ohm_m_s": {"300 K": [0.0054, 0.054, 0.54, 5.1], "600 K": [0.0042, 0.042, 0.42, 4.0], "900 K": [0.0033, 0.033, 0.33, 3.1]}, "conductivity_over_relaxation_time_by_axis_1e18_per_ohm_m_s": {"a": {"300 K": [0.0074, 0.074, 0.73, 6.9], "600 K": [0.0058, 0.058, 0.57, 5.4], "900 K": [0.0046, 0.046, 0.45, 4.2]}, "c": {"300 K": [0.0015, 0.015, 0.15, 1.4], "600 K": [0.0012, 0.012, 0.11, 1.1], "900 K": [0.00091, 0.0091, 0.091, 0.85]}}, "fermi_level_below_the_valence_band_top_eV": {"300 K": [-0.16, -0.1, -0.04, 0.03], "600 K": [-0.38, -0.26, -0.14, -0.01], "900 K": [-0.6, -0.43, -0.25, -0.06]}, "conductivity_mass_in_electron_masses": {"300 K": [5.2, 5.2, 5.2, 5.6], "600 K": [6.7, 6.7, 6.7, 7.1], "900 K": [8.4, 8.4, 8.5, 9.1]}, "seebeck_mass_in_electron_masses": {"300 K": [7.2, 7.2, 7.2, 6.9], "600 K": [5.0, 5.0, 5.0, 4.5], "900 K": [3.7, 3.7, 3.7, 3.3]}, "highest_power_factor_over_relaxation_time_1e10_W_per_m_K2_s": {"300 K": 14, "600 K": 15, "900 K": 13}, "doping_at_that_power_factor_per_cm3": {"300 K": 9e+20, "600 K": 1e+21, "900 K": 1e+21}, "seebeck_coefficient_at_that_power_factor_microvolt_per_K": {"300 K": 173, "600 K": 196, "900 K": 205}, "gap_of_these_bands_eV": 5.19}, "structure": {"cell": {"a": 9.532, "c": 7.557}, "sites": [["La", "3a", 0, 0, 0], ["Ga", "9d", 0.553, 0, 0], ["B", "3b", 0, 0, 0.5], ["B", "9e", 0.4433, 0, 0.5], ["O", "9e", 0.5891, 0, 0.5], ["O", "9e", 0.8544, 0, 0.5], ["O", "18f", 0.0289, 0.2179, 0.1903]], "relaxed_in": "r²SCAN", "starting_structure": "a calculated one from the Alexandria database"}, "ground_state": {"method": "r²SCAN", "program": "dft", "energy_above_hull_meV_per_atom": 12, "magnetic_order": "none"}, "notes_on_the_results": {"notes": ["The holes are so heavy that they may hop rather than move in bands, which the calculation assumes.", "The bands have a gap of 5.19 eV, against a gap of 5.20 eV without spin–orbit coupling. r²SCAN puts empty f bands too low and filled ones too high, so these results would be unreliable if the narrow f bands of La lay near a band edge, which this calculation doesn't tell.", "Within 0.3 eV of their top, the valence bands have maxima at the zone-boundary point k = (0, 1, 0.5) (one valley) and at Γ (one valley, 0.10 eV lower). Here k is in the reciprocal axes of the conventional cell. Valleys with a barrier of under 15 meV between them count as one.", "The highest power factor is sought among the dopings of 10¹⁷ to 10²¹ per cm³ that give the coefficient the carriers' own sign, and leave the Fermi level within 0.5 eV of the gap. At 900 K it is still rising at one of those limits."]}, "run_times": {"this_property": ["r²SCAN+SOC single point with band energies, 2 runs (20 atoms, 54 k-points): 13 s (bands at 32 k-points) and 33 s (bands at 90 k-points) on 16 vCPUs (AMD EPYC).", "BoltzTraP2, band interpolation and Boltzmann transport (20 atoms, 36 bands, 86 irreducible k-points): 12 s on 4 vCPUs (Intel Xeon).", "BoltzTraP2, band interpolation and search for valleys (20 atoms, 36 bands, 86 irreducible k-points): 2 s on 4 vCPUs (Intel Xeon).", "Together these used 13 vCPU-minutes."]}}